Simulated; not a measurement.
{"formula": "InNbO3", "space_group": "R-3", "property": "relaxed structure and formation energy", "method": {"name": "r²SCAN", "program": "dft", "known_error": "On layered and molecular crystals in our tests, it missed measured formation enthalpies by 0.09 eV per atom on average, and without dispersion forces made volumes 4% too large. Its competing phases and elements may have used one too. Put on one zero, their energies agreed within 0.13 meV per atom in nine of ten, but about one magnetic run in fifty ended in another state."}, "notes": ["The hull is built from a list of measured and predicted phases of these elements, in the same method. Most of those were relaxed by a learned potential and then loosely by DFT, which in a few left the potential's cell as it was.", "In our tests the cohesive energies of 22 transition metals missed by 0.4 eV per atom on average, and a compound carries its elements' errors in proportion.", "The formation energy is relative to tetragonal In, bcc Nb and O₂ molecules.", "Our list of phases has no other structure of this formula, so none was compared.", "The gap of an oxide of Zn, Cd, In or tetravalent Sn in r²SCAN is often half the real one."], "caution": "Some of these results are doubtful; see the notes after them.", "structure": {"cell": {"a": 5.294, "c": 21.86}, "sites": [["In", "6c", 0, 0, 0.1156], ["Nb", "6c", 0, 0, 0.3419], ["O", "18f", 0.003, 0.375, 0.95]], "relaxed_in": "r²SCAN", "before_relaxation": {"source": "a calculated one from the Open Quantum Materials Database", "space_group": "R-3", "cell": {"a": 5.448, "c": 18.048}, "sites": [["In", "6c", 0, 0, 0.1373], ["Nb", "6c", 0, 0, 0.3451], ["O", "18f", 0.0067, 0.4079, 0.9359]]}}, "values": {"formation_energy_eV_per_atom": -2.292, "energy_above_hull_meV_per_atom": 61, "cohesive_energy_eV_per_atom": 5.76, "band_gap_eV": 1.09, "gap_is_direct": false, "least_direct_gap_eV": 1.53, "density_g_per_cm3": 4.8, "volume_Å3_per_atom": 17.69, "magnetic_order": "none", "dimensions_of_bonding": 2, "is_polar": false, "nearest_neighbours_Å": {"Nb–O": 1.91, "In–O": 2.44}, "neighbours": {"In": "3 O at 2.44 Å [InO₃ trigonal pyramid]", "Nb": "6 O (3 at 1.91 and 3 at 2.09 Å) [NbO₆ octahedron, angles 80 to 99°]", "O": "2 Nb at 1.91 and 2.09 Å (100° apart) and 1 In at 2.44 Å"}, "shortest_distances_of_other_pairs_Å": {"Nb–Nb": 3.08, "In–In": 3.79, "In–Nb": 3.85}, "lowest_mixture_of_other_formulas": [{"formula": "InNbO4", "space_group": "P2/c", "share_of_atoms": 0.442, "formation_energy_eV_per_atom": -2.51, "structure_is_from": "the Materials Project"}, {"formula": "Nb12O29", "space_group": "C2/m", "share_of_atoms": 0.432, "formation_energy_eV_per_atom": -2.881, "structure_is_from": "the Materials Project"}, {"formula": "In", "share_of_atoms": 0.126}], "energy_above_that_mixture_meV_per_atom": 61}, "notes_on_the_results": {"notes": ["DFT reaches this structure both by itself and after a learned potential has taken the relaxation's first steps. No distortion of lower symmetry was looked for, except any that an order of spins or orbitals brings, so the crystal may be unstable against one.", "The crystal's relaxation moved far from the starting structure.", "Through its 3 O, In shares corners with 6 Nb. Through its 6 O, Nb shares edges with 3 Nb, and corners with 6 In.", "The strongest bonds, judged by their lengths, form layers, and the shortest contact between those is In–In at 3.79 Å.", "No lower state came from starting with parallel or opposed spins.", "The band gap is indirect, from Γ to a point near k = (0.5, −0.49, 0.03). The least direct gap lies at Γ. Here k is in the reciprocal axes of the conventional cell."]}, "run_times": {"relaxation_and_ground_state": ["The learned potential PET-MAD, first guess at the structure, which DFT may not use (10 atoms): 17 s on 4 vCPUs (Intel Xeon).", "r²SCAN single point, 4 runs (10 atoms): from 6 s (81 k-points, spin-polarised) to 12 s (32 k-points, spin-polarised, light settings) on 4 vCPUs (Intel Xeon), summing to 34 s.", "r²SCAN relaxation, 4 runs (10 atoms): from 3 s (49 k-points, 2 steps) to 19 s (196 k-points, 2 steps) on 4 vCPUs, summing to 48 s.", "r²SCAN single point with band energies, 3 runs (10 atoms, 81 k-points): from 5 s (bands at 18 k-points) to 9 s (bands at 69 k-points) on 4 vCPUs (Intel Xeon), summing to 22 s.", "Together these used 8.1 vCPU-minutes."]}}